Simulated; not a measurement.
{"formula": "Ni7Pd5", "space_group": "C2/m", "property": "magnetocrystalline anisotropy and orbital moments", "method": {"name": "r²SCAN with spin–orbit coupling, in the projected form, by second variation, summed by tetrahedra, without the spins' canting", "program": "dft", "known_error": "On 20 ferromagnetic metals in our tests, given their measured structures and orders, it had the measured easy direction for 16 and the anisotropy constant within a factor of two for 10, but another order can reverse its sign. r²SCAN has no unique form for spins that can tilt. On 60 random magnets with small cells, in the DFT code but with smearing, older PAW data and coarser k-meshes, the spin–orbit part in its multicollinear form, which we trust less, differed from the projected form's by a median of 21%, and had the other sign for 6."}, "notes": ["The anisotropy field is 2K/M, the magnetic hardness is √(K/μ₀M²), and the bound on the energy product is for a coercivity as large as that field.", "The anisotropy is for 0 K, and includes the dipolar energy. We haven't tested the orbital moments against measurements.", "An element's sites are numbered as they come in the structure.", "The remaining notes are on the crystal's structure and ground state.", "r²SCAN can give a metal moments that are too large, or that the real one lacks, and can choose the wrong order."], "values": {"anisotropy_constant_MJ_per_m3": 0.69, "anisotropy_energy_meV_per_magnetic_atom": 0.093, "easy_axis": "[1 0 −0.05]", "hard_axis": "b", "direction_is_clear_of_the_k_point_error": true, "anisotropy_field_T": 3.0, "magnetic_hardness_parameter": 1.63, "bound_on_the_energy_product_kJ_per_m3": 65, "spin_magnetisation_T": 0.57, "orbital_moments_μB": {"spins along [1 0 −0.05]": {"Ni1": 0.078, "Ni2": 0.072, "Ni3": 0.065, "Ni4": 0.064, "Pd1": 0.028, "Pd2": 0.024, "Pd3": 0.021}, "spins along [0.36 0 1]": {"Ni1": 0.061, "Ni2": 0.064, "Ni3": 0.068, "Ni4": 0.062, "Pd1": 0.031, "Pd2": 0.022, "Pd3": 0.026}}}, "structure": {"cell": {"a": 13.344, "b": 2.651, "c": 9.717, "beta": 117.99}, "sites": [["Ni", "2a", 0, 0, 0], ["Ni", "4i", 0.1296, 0, 0.7455], ["Ni", "4i", 0.1661, 0, 0.495], ["Ni", "4i", 0.4705, 0, 0.7446], ["Pd", "2d", 0, 0.5, 0.5], ["Pd", "4i", 0.1994, 0, 0.258], ["Pd", "4i", 0.3404, 0, 0.0082]], "relaxed_in": "r²SCAN", "starting_structure": "a calculated one from the Alexandria database"}, "ground_state": {"method": "r²SCAN", "program": "dft", "energy_above_hull_meV_per_atom": 68, "magnetic_order": "ferromagnetic"}, "notes_on_the_results": {"notes": ["Spin–orbit coupling is added to the collinear state by second variation. In r²SCAN the spin moments within atomic spheres are Ni1 1.05, Ni2 0.89, Ni3 1.00, Ni4 0.96, Pd1 0.27, Pd2 0.26, Pd3 0.25 μB.", "The easiest direction is [1 0 −0.05]. Spins along [0.36 0 1] cost 0.093 meV per magnetic atom more, and along b, the hardest, 0.103. The barrier between the first two is K = 0.69 MJ/m³, to within about 0.05 from the k-points and how they are summed.", "In meV per magnetic atom, the energy along [0.36 0 1] less that along [1 0 −0.05] is made of +0.078 from spin–orbit coupling in second variation with smearing, +0.014 from removing the smearing and +0.000 from the dipolar fields between the atoms (without a sample's shape). Half the change in each element's spin–orbit energy is Ni +0.086, Pd −0.007. That splits what two elements cause together equally between them, and would add up to the first part if second order were exact.", "Orbital moments are means over a site's atoms, projected on orthogonalised (Löwdin) atomic orbitals, in second variation, and positive where parallel to the atom's spin.", "The dipolar part is summed over the spin density of the run without spin–orbit coupling. It leaves out each atom's field on itself, taking an atom to be all the points that lie nearest to it.", "In its projected form, r²SCAN sees the spin density only along the direction that is being tested, so a tilt of the spins away from that direction has no exchange field. Symmetry lets the spins cant when they lie along some of these directions. The projected form leaves out the energy of that canting, which can exceed the whole anisotropy, and reverse its sign.", "The finest k-mesh has 6,480 points. The directions' energies are summed on it by tetrahedra, which have no smearing but converge more slowly with the k-mesh. The density, the spin and orbital moments and the elements' shares have a Gaussian smearing of 0.1 eV. The PAW data and the cutoff, of 528 eV, are the defaults of the DFT code."]}, "run_times": {"this_property": ["r²SCAN single point (12 atoms, 240 k-points, spin-polarised): 42 s on 8 vCPUs (Intel Xeon).", "NumPy and SciPy, dipolar sum over the spin density: 5 s on 8 vCPUs (Intel Xeon).", "r²SCAN single point with force-theorem magnetic anisotropy, continued from the converged state, 2 runs (12 atoms, 240 k-points, spin-polarised): 5.7 min (1,920-point k-mesh for the non-self-consistent bands) and 15 min (6,480-point k-mesh for the non-self-consistent bands) on 8 vCPUs (Intel Xeon).", "Together these used 2.8 vCPU-hours."]}}